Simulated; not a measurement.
{"formula": "CuFe2Ti3(PO4)6", "space_group": "P1", "property": "band gap and magnetic moments under pressure", "method": {"name": "r²SCAN+U (U = 2.5 eV on Fe and 1.4 eV on Ti), from cells of slightly less and more volume with the shape and atoms relaxed, at 0 K", "program": "dft", "known_error": "In our tests of r²SCAN on nine mostly stiff crystals without moments, the gap's dE/d ln V was on average 1.0 eV from the measured one and its dE/dP 7 meV per GPa, though a soft crystal's error per GPa can be many times that, and those tests say nothing of a magnet's slopes."}, "notes": ["The remaining notes are on the crystal's structure and ground state.", "r²SCAN binds monovalent Cu in oxides too weakly against divalent Cu and the metal, by about 0.1 eV for each Cu atom in our test against measurement. So it makes Cu₂O unstable against CuO and Cu, though the real one is stable.", "r²SCAN+U can choose the wrong magnetic order, or give one to a crystal that really has none.", "With a U, an order of the d orbitals can distort a crystal far more than it really does."], "caution": "Some of these results are doubtful; see the notes after them.", "structure": {"cell": {"a": 8.417, "b": 8.418, "c": 8.536, "alpha": 90.88, "beta": 119.35, "gamma": 118.56}, "sites": [["Cu", "1a", 0, 0, 0], ["Fe", "1a", 0.7081, 0.6371, 0.3486], ["Fe", "1a", 0.709, 0.1304, 0.8484], ["Ti", "1a", 0.4111, 0.7816, 0.199], ["Ti", "1a", 0.418, 0.2776, 0.7042], ["Ti", "1a", 0.9949, 0.4917, 0.492], ["P", "1a", 0.2, 0.8898, 0.8044], ["P", "1a", 0.2067, 0.3893, 0.8921], ["P", "1a", 0.4914, 0.6773, 0.5915], ["P", "1a", 0.4989, 0.188, 0.3925], ["P", "1a", 0.9022, 0.5938, 0.0911], ["P", "1a", 0.9127, 0.0896, 0.3047], ["O", "1a", 0.0171, 0.2363, 0.8944], ["O", "1a", 0.0359, 0.7284, 0.6094], ["O", "1a", 0.0733, 0.9471, 0.8372], ["O", "1a", 0.1174, 0.4688, 0.733], ["O", "1a", 0.1333, 0.6437, 0.1565], ["O", "1a", 0.1349, 0.134, 0.4716], ["O", "1a", 0.2525, 0.6128, 0.5021], ["O", "1a", 0.2969, 0.1725, 0.2435], ["O", "1a", 0.3184, 0.8244, 0.9658], ["O", "1a", 0.3281, 0.3214, 0.8537], ["O", "1a", 0.3855, 0.0497, 0.7927], ["O", "1a", 0.3864, 0.5526, 0.0853], ["O", "1a", 0.5121, 0.0194, 0.3402], ["O", "1a", 0.5117, 0.5147, 0.6583], ["O", "1a", 0.5278, 0.1889, 0.5871], ["O", "1a", 0.5345, 0.692, 0.4334], ["O", "1a", 0.6384, 0.8678, 0.745], ["O", "1a", 0.6965, 0.3839, 0.431], ["O", "1a", 0.7331, 0.8941, 0.2856], ["O", "1a", 0.7369, 0.3942, 0.9335], ["O", "1a", 0.8657, 0.7436, 0.0285], ["O", "1a", 0.8699, 0.5678, 0.2566], ["O", "1a", 0.8848, 0.2461, 0.355], ["O", "1a", 0.8903, 0.0873, 0.1164]], "relaxed_in": "r²SCAN+U (U = 2.5 eV on Fe and 1.4 eV on Ti)", "starting_structure": "a calculated one from the Materials Project"}, "values": {"gap_slope_with_pressure_meV_per_GPa": -0.7, "gap_slope_with_log_volume_eV": 0.09, "least_direct_gap_slope_with_log_volume_eV": 0.14, "log_moment_slope_with_log_volume": -0.02, "hydrostatic_bulk_modulus_GPa": 130}, "ground_state": {"method": "r²SCAN+U", "program": "dft", "energy_above_hull_meV_per_atom": 33, "band_gap_eV": 1.08, "magnetic_order": "ferrimagnetic", "kind_of_order_is_decided_in_this_method": false}, "notes_on_the_results": {"notes": ["With 2% less and more volume (steps of 0.02 in ln V), and the shape and atoms relaxed, in the same magnetic order, the pressure changes by +2.69 and −2.52 GPa, which is a bulk modulus of 130 GPa. Each 1% of volume changes a by 0.35%, b by 0.35% and c by 0.28%, and the angles too.", "The r²SCAN+U gap changes by +1 meV when squeezed and by +5 meV when stretched, so dE/d ln V is 0.09 eV and dE/dP is −0.7 meV per GPa. The two sides differ, so that slope is rough.", "The least direct gap changes by 0 meV when squeezed and by +5 meV when stretched, so its dE/d ln V is 0.14 eV and its dE/dP is −1.0 meV per GPa. The two sides differ, so that slope is rough.", "The integral of the spin density's size, which is 0.25 μB per atom, changes by +0.04% when squeezed and by −0.03% when stretched, so d ln m/d ln V is −0.02. The net moment doesn't change.", "Its elastic constants didn't settle whether the structure is mechanically stable, and these results are for it with its symmetry kept.", "A slope of under 1 eV in the volume is within the method's error, so even its sign is unsure.", "The remaining notes are on the crystal's structure and ground state.", "The crystal's relaxation began in space group R3 with 36 atoms in the primitive cell, and didn't keep that symmetry.", "The magnetic order is undecided, since the lowest states are too close to rank with confidence.", "The crystal has moments on Cu, which has no U, and in our tests on such compounds the gap in r²SCAN+U was typically a third of HSE06's."]}, "run_times": {"this_property": ["r²SCAN+U relaxation in a fixed cell, 11 runs (36 atoms, 5×5×5 k-mesh, spin-polarised): from 7.5 min (4 steps) to 16 min (7 steps) on 16 vCPUs (AMD EPYC), summing to 2.2 h.", "r²SCAN+U single point with band energies, 3 runs (36 atoms, 5×5×5 k-mesh, spin-polarised): from 3.0 min (bands at 50 k-points) to 4.0 min (bands at 51 k-points) on 16 vCPUs (AMD EPYC), summing to 10 min.", "Together these used 39 vCPU-hours."]}}